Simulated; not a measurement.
{"formula": "C12H16MoO7P", "space_group": "P-1", "property": "band gap", "method": {"name": "HSE06, without phonons or spin–orbit coupling, but for the values that name the coupling", "program": "dft", "known_error": ""}, "notes": ["Coordinates of k are in the reciprocal axes of the conventional cell."], "structure": {"cell": {"a": 7.873, "b": 10.011, "c": 10.513, "alpha": 105.04, "beta": 111.79, "gamma": 102.48}, "sites": [["Mo", "2i", 0.1728, 0.1209, 0.0028], ["H", "2i", -0.014, 0.4062, 0.8352], ["H", "2i", 0.0328, 0.8467, 0.5201], ["H", "2i", 0.0416, 0.4318, 0.419], ["H", "2i", 0.0859, 0.7124, 0.4057], ["H", "2i", 0.2019, 0.4386, 0.596], ["H", "2i", 0.1985, 0.475, 0.0088], ["H", "2i", 0.1882, 0.5581, 0.8763], ["H", "2i", 0.2627, 0.8914, 0.5195], ["H", "2i", 0.2645, 0.5846, 0.535], ["H", "2i", 0.2669, 0.1614, 0.5456], ["H", "2i", 0.3249, 0.118, 0.3221], ["H", "2i", 0.4118, 0.7991, 0.9607], ["H", "2i", 0.4389, 0.3242, 0.7023], ["H", "2i", 0.471, 0.4283, 0.1234], ["H", "2i", 0.5017, 0.0113, 0.1654], ["H", "2i", 0.5054, 0.1671, 0.6581], ["C", "2i", 0.0645, 0.8304, 0.0569], ["C", "2i", 0.0986, 0.933, 0.8476], ["C", "2i", 0.1075, 0.8291, 0.4518], ["C", "2i", 0.1445, 0.4549, 0.8912], ["C", "2i", 0.193, 0.4664, 0.5009], ["C", "2i", 0.2984, 0.4091, 0.3202], ["C", "2i", 0.3685, 0.3052, 0.2457], ["C", "2i", 0.3795, 0.1691, 0.2596], ["C", "2i", 0.3851, 0.2043, 0.6576], ["C", "2i", 0.4497, 0.3306, 0.1498], ["C", "2i", 0.4699, 0.112, 0.1751], ["C", "2i", 0.4856, 0.7884, 0.8922], ["P", "2i", 0.1686, 0.1896, 0.8054], ["O", "2i", 0.0429, 0.885, 0.3356], ["O", "2i", 0.0762, 0.8243, 0.7584], ["O", "2i", 0.1959, 0.7885, 0.0881], ["O", "2i", 0.2311, 0.3613, 0.8266], ["O", "2i", 0.2576, 0.5079, 0.2835], ["O", "2i", 0.2897, 0.3847, 0.4377], ["O", "2i", 0.3209, 0.147, 0.7511]], "relaxed_in": "r²SCAN+rVV10", "starting_structure": "a measured one from the Crystallography Open Database"}, "values": {"band_gap_eV": 3.18, "gap_type": "direct", "valence_top_at": "zone-boundary point k = (0.5, −0.5, 0)", "conduction_bottom_at": "zone-boundary point k = (0.5, −0.5, 0)", "least_direct_gap_eV": 3.18, "band_gap_with_spin_orbit_eV": 3.17}, "ground_state": {"method": "r²SCAN+rVV10", "program": "dft", "energy_above_hull_meV_per_atom": 272, "band_gap_eV": 2.45, "magnetic_order": "none"}, "notes_on_the_results": {"notes": ["The valence bands are as high at the zone-boundary point k = (−0.5, 0.5, 0.5), to within 0.01 eV.", "The gap with spin–orbit coupling is HSE06's, less the 0.01 eV that the coupling takes from the gap in r²SCAN on this structure.", "The remaining notes are on the crystal's structure and ground state.", "Its volume ends 6% smaller than in the measured structure from which it began. The calculation leaves out thermal and zero-point expansion."]}, "run_times": {"this_property": ["HSE06 single point with band energies (74 atoms, 18 k-points, bands at 6 k-points): 67 s on 32 vCPUs (Intel Xeon).", "r²SCAN single point, 2 runs (74 atoms): 20 s (18 k-points) and 44 s (60 k-points) on 16 vCPUs (Intel Xeon).", "r²SCAN single point with band energies, 3 runs (74 atoms, 18 k-points): from 25 s (bands at 15 k-points) to 58 s (bands at 76 k-points) on 16 vCPUs (Intel Xeon), summing to 2.1 min.", "r²SCAN+SOC single point with band energies (74 atoms, 18 k-points, with a search for the band edges over many further k-points): 2.0 min on 16 vCPUs (Intel Xeon).", "Together these used 2.0 vCPU-hours.", "Of these, the runs added for a study of the band edges with spin–orbit coupling (methods run: r²SCAN, r²SCAN+SOC) used 84 vCPU-minutes.", "A calculation may also rest on runs that weren't added for it."]}}